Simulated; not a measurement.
{"series": "A molecule breaks one of a surface atom's bonds (the etchant: HF; the surface: Si₀.₅Ge₀.₅(100)-(2×1), with one H on each dimer atom; the site: 3; the bond: to *Si (a back bond); the atom's end groups: F₃; the atom's bonds to the solid: 1; the earlier steps: 2 × HF)", "what_changes": "the proton's relay", "about": "These values are gathered from the members' own records, and the series may have further members that aren't given here. A pair of members is compared in the methods that have both. The methods disagree on it if two put it in opposite orders, each by more than any stated margin, and it's otherwise too close to tell if one is within that margin. Signs are counted likewise. A percentage is null where the mean size is within the margin. Agreement between methods doesn't show that they're right.", "quantities": [{"quantity": "the barrier from the lowest earlier minimum on the surface to the saddle, in eV", "methods_and_checks": [{"for": ["H₂O"], "about": "Plane-wave PAW DFT on slabs in the DFT code, with no zero-point terms. A learned potential proposed the structures, r²SCAN+rVV10 converged them, and any other method is a single point on those. Where 17 saddles from the same search were set against experiments, mostly for small molecules on silicon and metals, r²SCAN+rVV10's energy from the gas was off by 0.38 eV on average (70% of their mean size), and too low in 16. Against seven measured activation energies of eliminations from silanes, halodisilanes and germanes in the gas, r²SCAN+rVV10 with zero-point terms was off by 0.18 eV on average (8%), and missed our mark on the changes between like reactions (0.28 eV off, or about 100% of their mean size). On those molecules ωB97M-V (7%) and CCSD(T) (5%) met our marks. The highest step of one atom's removal didn't predict the measured activation energies of eight whole etches of Si and SiO₂, and missed our mark. Three of those, all by halogens or their atoms, had a stage for which no path to a stable product was found, and the other five were off by 0.8 eV on average (about 80%). RPBE has no dispersion term, so can put a state that dispersion binds, as it does a large adsorbed molecule, far too high. The methods' agreement is therefore also counted without it."}, {"for": ["none"], "about": "Plane-wave PAW DFT on slabs in the DFT code, with no zero-point terms. A learned potential proposed the structures, r²SCAN+rVV10 converged them, and any other method is a single point on those. Where 17 saddles from the same search were set against experiments, mostly for small molecules on silicon and metals, r²SCAN+rVV10's energy from the gas was off by 0.38 eV on average (70% of their mean size), and too low in 16. Against seven measured activation energies of eliminations from silanes, halodisilanes and germanes in the gas, r²SCAN+rVV10 with zero-point terms was off by 0.18 eV on average (8%), and missed our mark on the changes between like reactions (0.28 eV off, or about 100% of their mean size). On those molecules ωB97M-V (7%) and CCSD(T) (5%) met our marks. The highest step of one atom's removal didn't predict the measured activation energies of eight whole etches of Si and SiO₂, and missed our mark. Three of those, all by halogens or their atoms, had a stage for which no path to a stable product was found, and the other five were off by 0.8 eV on average (about 80%). RPBE has no dispersion term, so can put a state that dispersion binds, as it does a large adsorbed molecule, far too high. The methods' agreement is therefore also counted without it. A value “on a cluster” is a hybrid's on the slab, corrected to the named method on a cluster that is cut from it, and so isn't independent of that hybrid's."}], "members": [{"member": "H₂O", "note": "Its own record lists a doubt. Earlier steps left its group in a pit, and the value includes the relief of any strain there.", "r²SCAN+rVV10": 1.94, "HSE06-D3(BJ)": 2.23, "rev-vdW-DF2": 2.02, "RPBE": 2.43, "ωB97M-V": 2.38}, {"member": "none", "note": "Its own record lists a doubt. Earlier steps left its group in a pit, and the value includes the relief of any strain there. DFT also followed a path whose top lies 0.12 eV lower. It was passed over for a side reaction or for its product, so there may be an easier way.", "r²SCAN+rVV10": 2.0, "CCSD(T) on a cluster": 2.42, "HSE06-D3(BJ)": 2.21, "rev-vdW-DF2": 1.99, "RPBE": 2.06, "ωB97M-V": 2.33}], "agreement": {"margin": 0.03, "all methods but RPBE and CCSD(T) on a cluster": {"on_each_member's_sign": {"agree": 2, "disagree": 0}, "on_each_pair's_order": {"agree": 0, "disagree": 1}}, "all methods": {"on_each_member's_sign": {"agree": 2, "disagree": 0}, "on_each_pair's_order": {"agree": 0, "disagree": 1}}, "HSE06-D3(BJ) against r²SCAN+rVV10": {"on_each_member's_sign": {"agree": 2, "disagree": 0}, "on_each_pair's_order": {"agree": 0, "disagree": 0, "too_close_to_tell": 1}, "mean_difference": 0.25, "mean_absolute_difference_as_percent_of_the_mean_size": 12.7, "mean_absolute_difference_in_changes_between_members_as_percent_of_their_mean_size": 133.3}, "rev-vdW-DF2 against r²SCAN+rVV10": {"on_each_member's_sign": {"agree": 2, "disagree": 0}, "on_each_pair's_order": {"agree": 0, "disagree": 0, "too_close_to_tell": 1}, "mean_difference": 0.035, "mean_absolute_difference_as_percent_of_the_mean_size": 2.3, "mean_absolute_difference_in_changes_between_members_as_percent_of_their_mean_size": 150.0}, "ωB97M-V against r²SCAN+rVV10": {"on_each_member's_sign": {"agree": 2, "disagree": 0}, "on_each_pair's_order": {"agree": 0, "disagree": 1}, "mean_difference": 0.385, "mean_absolute_difference_as_percent_of_the_mean_size": 19.5, "mean_absolute_difference_in_changes_between_members_as_percent_of_their_mean_size": 183.3}, "RPBE against r²SCAN+rVV10": {"on_each_member's_sign": {"agree": 2, "disagree": 0}, "on_each_pair's_order": {"agree": 0, "disagree": 1}, "mean_difference": 0.275, "mean_absolute_difference_as_percent_of_the_mean_size": 14.0, "mean_absolute_difference_in_changes_between_members_as_percent_of_their_mean_size": 716.7}}}, {"quantity": "the largest rise on the whole way from the reactants to the products, any desorption included, in eV", "methods_and_checks": [{"for": ["H₂O"], "about": "Plane-wave PAW DFT on slabs in the DFT code, with no zero-point terms. A learned potential proposed the structures, r²SCAN+rVV10 converged them, and any other method is a single point on those. Where 17 saddles from the same search were set against experiments, mostly for small molecules on silicon and metals, r²SCAN+rVV10's energy from the gas was off by 0.38 eV on average (70% of their mean size), and too low in 16. Against seven measured activation energies of eliminations from silanes, halodisilanes and germanes in the gas, r²SCAN+rVV10 with zero-point terms was off by 0.18 eV on average (8%), and missed our mark on the changes between like reactions (0.28 eV off, or about 100% of their mean size). On those molecules ωB97M-V (7%) and CCSD(T) (5%) met our marks. The highest step of one atom's removal didn't predict the measured activation energies of eight whole etches of Si and SiO₂, and missed our mark. Three of those, all by halogens or their atoms, had a stage for which no path to a stable product was found, and the other five were off by 0.8 eV on average (about 80%). RPBE has no dispersion term, so can put a state that dispersion binds, as it does a large adsorbed molecule, far too high. The methods' agreement is therefore also counted without it."}, {"for": ["none"], "about": "Plane-wave PAW DFT on slabs in the DFT code, with no zero-point terms. A learned potential proposed the structures, r²SCAN+rVV10 converged them, and any other method is a single point on those. Where 17 saddles from the same search were set against experiments, mostly for small molecules on silicon and metals, r²SCAN+rVV10's energy from the gas was off by 0.38 eV on average (70% of their mean size), and too low in 16. Against seven measured activation energies of eliminations from silanes, halodisilanes and germanes in the gas, r²SCAN+rVV10 with zero-point terms was off by 0.18 eV on average (8%), and missed our mark on the changes between like reactions (0.28 eV off, or about 100% of their mean size). On those molecules ωB97M-V (7%) and CCSD(T) (5%) met our marks. The highest step of one atom's removal didn't predict the measured activation energies of eight whole etches of Si and SiO₂, and missed our mark. Three of those, all by halogens or their atoms, had a stage for which no path to a stable product was found, and the other five were off by 0.8 eV on average (about 80%). RPBE has no dispersion term, so can put a state that dispersion binds, as it does a large adsorbed molecule, far too high. The methods' agreement is therefore also counted without it. A value “on a cluster” is a hybrid's on the slab, corrected to the named method on a cluster that is cut from it, and so isn't independent of that hybrid's."}], "members": [{"member": "H₂O", "note": "Its own record lists a doubt. Earlier steps left its group in a pit, and the value includes the relief of any strain there.", "r²SCAN+rVV10": 1.94, "HSE06-D3(BJ)": 2.23, "rev-vdW-DF2": 2.02, "RPBE": 2.43, "ωB97M-V": 2.38}, {"member": "none", "note": "Its own record lists a doubt. Earlier steps left its group in a pit, and the value includes the relief of any strain there.", "r²SCAN+rVV10": 2.0, "CCSD(T) on a cluster": 2.42, "HSE06-D3(BJ)": 2.21, "rev-vdW-DF2": 1.99, "RPBE": 2.06, "ωB97M-V": 2.33}], "agreement": {"margin": 0.03, "all methods but RPBE and CCSD(T) on a cluster": {"on_each_member's_sign": {"agree": 2, "disagree": 0}, "on_each_pair's_order": {"agree": 0, "disagree": 1}}, "all methods": {"on_each_member's_sign": {"agree": 2, "disagree": 0}, "on_each_pair's_order": {"agree": 0, "disagree": 1}}, "HSE06-D3(BJ) against r²SCAN+rVV10": {"on_each_member's_sign": {"agree": 2, "disagree": 0}, "on_each_pair's_order": {"agree": 0, "disagree": 0, "too_close_to_tell": 1}, "mean_difference": 0.25, "mean_absolute_difference_as_percent_of_the_mean_size": 12.7, "mean_absolute_difference_in_changes_between_members_as_percent_of_their_mean_size": 133.3}, "rev-vdW-DF2 against r²SCAN+rVV10": {"on_each_member's_sign": {"agree": 2, "disagree": 0}, "on_each_pair's_order": {"agree": 0, "disagree": 0, "too_close_to_tell": 1}, "mean_difference": 0.035, "mean_absolute_difference_as_percent_of_the_mean_size": 2.3, "mean_absolute_difference_in_changes_between_members_as_percent_of_their_mean_size": 150.0}, "ωB97M-V against r²SCAN+rVV10": {"on_each_member's_sign": {"agree": 2, "disagree": 0}, "on_each_pair's_order": {"agree": 0, "disagree": 1}, "mean_difference": 0.385, "mean_absolute_difference_as_percent_of_the_mean_size": 19.5, "mean_absolute_difference_in_changes_between_members_as_percent_of_their_mean_size": 183.3}, "RPBE against r²SCAN+rVV10": {"on_each_member's_sign": {"agree": 2, "disagree": 0}, "on_each_pair's_order": {"agree": 0, "disagree": 1}, "mean_difference": 0.275, "mean_absolute_difference_as_percent_of_the_mean_size": 14.0, "mean_absolute_difference_in_changes_between_members_as_percent_of_their_mean_size": 716.7}}}, {"quantity": "the saddle's energy from the gas, in eV", "methods_and_checks": [{"for": ["H₂O"], "about": "Plane-wave PAW DFT on slabs in the DFT code, with no zero-point terms. A learned potential proposed the structures, r²SCAN+rVV10 converged them, and any other method is a single point on those. Where 17 saddles from the same search were set against experiments, mostly for small molecules on silicon and metals, r²SCAN+rVV10's energy from the gas was off by 0.38 eV on average (70% of their mean size), and too low in 16. Against seven measured activation energies of eliminations from silanes, halodisilanes and germanes in the gas, r²SCAN+rVV10 with zero-point terms was off by 0.18 eV on average (8%), and missed our mark on the changes between like reactions (0.28 eV off, or about 100% of their mean size). On those molecules ωB97M-V (7%) and CCSD(T) (5%) met our marks. The highest step of one atom's removal didn't predict the measured activation energies of eight whole etches of Si and SiO₂, and missed our mark. Three of those, all by halogens or their atoms, had a stage for which no path to a stable product was found, and the other five were off by 0.8 eV on average (about 80%). RPBE has no dispersion term, so can put a state that dispersion binds, as it does a large adsorbed molecule, far too high. The methods' agreement is therefore also counted without it."}, {"for": ["none"], "about": "Plane-wave PAW DFT on slabs in the DFT code, with no zero-point terms. A learned potential proposed the structures, r²SCAN+rVV10 converged them, and any other method is a single point on those. Where 17 saddles from the same search were set against experiments, mostly for small molecules on silicon and metals, r²SCAN+rVV10's energy from the gas was off by 0.38 eV on average (70% of their mean size), and too low in 16. Against seven measured activation energies of eliminations from silanes, halodisilanes and germanes in the gas, r²SCAN+rVV10 with zero-point terms was off by 0.18 eV on average (8%), and missed our mark on the changes between like reactions (0.28 eV off, or about 100% of their mean size). On those molecules ωB97M-V (7%) and CCSD(T) (5%) met our marks. The highest step of one atom's removal didn't predict the measured activation energies of eight whole etches of Si and SiO₂, and missed our mark. Three of those, all by halogens or their atoms, had a stage for which no path to a stable product was found, and the other five were off by 0.8 eV on average (about 80%). RPBE has no dispersion term, so can put a state that dispersion binds, as it does a large adsorbed molecule, far too high. The methods' agreement is therefore also counted without it. A value “on a cluster” is a hybrid's on the slab, corrected to the named method on a cluster that is cut from it, and so isn't independent of that hybrid's."}], "members": [{"member": "H₂O", "note": "Its own record lists a doubt. Earlier steps left its group in a pit, and the value includes the relief of any strain there.", "r²SCAN+rVV10": 1.04, "HSE06-D3(BJ)": 1.47, "rev-vdW-DF2": 1.2, "RPBE": 2.16, "ωB97M-V": 1.58}, {"member": "none", "note": "Its own record lists a doubt. Earlier steps left its group in a pit, and the value includes the relief of any strain there.", "r²SCAN+rVV10": 1.58, "CCSD(T) on a cluster": 2.07, "HSE06-D3(BJ)": 1.87, "rev-vdW-DF2": 1.63, "RPBE": 1.97, "ωB97M-V": 1.94}], "agreement": {"margin": 0.03, "all methods but RPBE and CCSD(T) on a cluster": {"on_each_member's_sign": {"agree": 2, "disagree": 0}, "on_each_pair's_order": {"agree": 1, "disagree": 0}}, "all methods": {"on_each_member's_sign": {"agree": 2, "disagree": 0}, "on_each_pair's_order": {"agree": 0, "disagree": 1}}, "HSE06-D3(BJ) against r²SCAN+rVV10": {"on_each_member's_sign": {"agree": 2, "disagree": 0}, "on_each_pair's_order": {"agree": 1, "disagree": 0}, "mean_difference": 0.36, "mean_absolute_difference_as_percent_of_the_mean_size": 27.5, "mean_absolute_difference_in_changes_between_members_as_percent_of_their_mean_size": 25.9}, "rev-vdW-DF2 against r²SCAN+rVV10": {"on_each_member's_sign": {"agree": 2, "disagree": 0}, "on_each_pair's_order": {"agree": 1, "disagree": 0}, "mean_difference": 0.105, "mean_absolute_difference_as_percent_of_the_mean_size": 8.0, "mean_absolute_difference_in_changes_between_members_as_percent_of_their_mean_size": 20.4}, "ωB97M-V against r²SCAN+rVV10": {"on_each_member's_sign": {"agree": 2, "disagree": 0}, "on_each_pair's_order": {"agree": 1, "disagree": 0}, "mean_difference": 0.45, "mean_absolute_difference_as_percent_of_the_mean_size": 34.4, "mean_absolute_difference_in_changes_between_members_as_percent_of_their_mean_size": 33.3}, "RPBE against r²SCAN+rVV10": {"on_each_member's_sign": {"agree": 2, "disagree": 0}, "on_each_pair's_order": {"agree": 0, "disagree": 1}, "mean_difference": 0.755, "mean_absolute_difference_as_percent_of_the_mean_size": 57.6, "mean_absolute_difference_in_changes_between_members_as_percent_of_their_mean_size": 135.2}}}, {"quantity": "the adsorption energy, in eV", "methods_and_checks": [{"for": ["H₂O"], "about": "Plane-wave PAW DFT on slabs in the DFT code, with no zero-point terms. A learned potential proposed the structures, r²SCAN+rVV10 converged them, and any other method is a single point on those. Where 17 saddles from the same search were set against experiments, mostly for small molecules on silicon and metals, r²SCAN+rVV10's energy from the gas was off by 0.38 eV on average (70% of their mean size), and too low in 16. Against seven measured activation energies of eliminations from silanes, halodisilanes and germanes in the gas, r²SCAN+rVV10 with zero-point terms was off by 0.18 eV on average (8%), and missed our mark on the changes between like reactions (0.28 eV off, or about 100% of their mean size). On those molecules ωB97M-V (7%) and CCSD(T) (5%) met our marks. The highest step of one atom's removal didn't predict the measured activation energies of eight whole etches of Si and SiO₂, and missed our mark. Three of those, all by halogens or their atoms, had a stage for which no path to a stable product was found, and the other five were off by 0.8 eV on average (about 80%). RPBE has no dispersion term, so can put a state that dispersion binds, as it does a large adsorbed molecule, far too high. The methods' agreement is therefore also counted without it."}, {"for": ["none"], "about": "Plane-wave PAW DFT on slabs in the DFT code, with no zero-point terms. A learned potential proposed the structures, r²SCAN+rVV10 converged them, and any other method is a single point on those. Where 17 saddles from the same search were set against experiments, mostly for small molecules on silicon and metals, r²SCAN+rVV10's energy from the gas was off by 0.38 eV on average (70% of their mean size), and too low in 16. Against seven measured activation energies of eliminations from silanes, halodisilanes and germanes in the gas, r²SCAN+rVV10 with zero-point terms was off by 0.18 eV on average (8%), and missed our mark on the changes between like reactions (0.28 eV off, or about 100% of their mean size). On those molecules ωB97M-V (7%) and CCSD(T) (5%) met our marks. The highest step of one atom's removal didn't predict the measured activation energies of eight whole etches of Si and SiO₂, and missed our mark. Three of those, all by halogens or their atoms, had a stage for which no path to a stable product was found, and the other five were off by 0.8 eV on average (about 80%). RPBE has no dispersion term, so can put a state that dispersion binds, as it does a large adsorbed molecule, far too high. The methods' agreement is therefore also counted without it. A value “on a cluster” is a hybrid's on the slab, corrected to the named method on a cluster that is cut from it, and so isn't independent of that hybrid's."}], "members": [{"member": "H₂O", "note": "Its own record lists a doubt. Earlier steps left its group in a pit, and the value includes the relief of any strain there.", "r²SCAN+rVV10": -0.91, "HSE06-D3(BJ)": -0.75, "rev-vdW-DF2": -0.81, "RPBE": -0.27, "ωB97M-V": -0.8}, {"member": "none", "note": "Its own record lists a doubt. Earlier steps left its group in a pit, and the value includes the relief of any strain there.", "r²SCAN+rVV10": -0.42, "CCSD(T) on a cluster": -0.35, "HSE06-D3(BJ)": -0.34, "rev-vdW-DF2": -0.36, "RPBE": -0.09, "ωB97M-V": -0.38}], "agreement": {"margin": 0.03, "all methods but RPBE and CCSD(T) on a cluster": {"on_each_member's_sign": {"agree": 2, "disagree": 0}, "on_each_pair's_order": {"agree": 1, "disagree": 0}}, "all methods": {"on_each_member's_sign": {"agree": 2, "disagree": 0}, "on_each_pair's_order": {"agree": 1, "disagree": 0}}, "HSE06-D3(BJ) against r²SCAN+rVV10": {"on_each_member's_sign": {"agree": 2, "disagree": 0}, "on_each_pair's_order": {"agree": 1, "disagree": 0}, "mean_difference": 0.12, "mean_absolute_difference_as_percent_of_the_mean_size": 18.0, "mean_absolute_difference_in_changes_between_members_as_percent_of_their_mean_size": 16.3}, "rev-vdW-DF2 against r²SCAN+rVV10": {"on_each_member's_sign": {"agree": 2, "disagree": 0}, "on_each_pair's_order": {"agree": 1, "disagree": 0}, "mean_difference": 0.08, "mean_absolute_difference_as_percent_of_the_mean_size": 12.0, "mean_absolute_difference_in_changes_between_members_as_percent_of_their_mean_size": 8.2}, "ωB97M-V against r²SCAN+rVV10": {"on_each_member's_sign": {"agree": 2, "disagree": 0}, "on_each_pair's_order": {"agree": 1, "disagree": 0}, "mean_difference": 0.075, "mean_absolute_difference_as_percent_of_the_mean_size": 11.3, "mean_absolute_difference_in_changes_between_members_as_percent_of_their_mean_size": 14.3}, "RPBE against r²SCAN+rVV10": {"on_each_member's_sign": {"agree": 2, "disagree": 0}, "on_each_pair's_order": {"agree": 1, "disagree": 0}, "mean_difference": 0.485, "mean_absolute_difference_as_percent_of_the_mean_size": 72.9, "mean_absolute_difference_in_changes_between_members_as_percent_of_their_mean_size": 63.3}}}, {"quantity": "the reaction energy, in eV", "methods_and_checks": [{"for": ["H₂O"], "about": "Plane-wave PAW DFT on slabs in the DFT code, with no zero-point terms. A learned potential proposed the structures, r²SCAN+rVV10 converged them, and any other method is a single point on those. Where 17 saddles from the same search were set against experiments, mostly for small molecules on silicon and metals, r²SCAN+rVV10's energy from the gas was off by 0.38 eV on average (70% of their mean size), and too low in 16. Against seven measured activation energies of eliminations from silanes, halodisilanes and germanes in the gas, r²SCAN+rVV10 with zero-point terms was off by 0.18 eV on average (8%), and missed our mark on the changes between like reactions (0.28 eV off, or about 100% of their mean size). On those molecules ωB97M-V (7%) and CCSD(T) (5%) met our marks. The highest step of one atom's removal didn't predict the measured activation energies of eight whole etches of Si and SiO₂, and missed our mark. Three of those, all by halogens or their atoms, had a stage for which no path to a stable product was found, and the other five were off by 0.8 eV on average (about 80%). RPBE has no dispersion term, so can put a state that dispersion binds, as it does a large adsorbed molecule, far too high. The methods' agreement is therefore also counted without it. A relay comes back unchanged, so it can't change this energy. Any differences here only show which forms of the surface and the product each case's search found."}, {"for": ["none"], "about": "Plane-wave PAW DFT on slabs in the DFT code, with no zero-point terms. A learned potential proposed the structures, r²SCAN+rVV10 converged them, and any other method is a single point on those. Where 17 saddles from the same search were set against experiments, mostly for small molecules on silicon and metals, r²SCAN+rVV10's energy from the gas was off by 0.38 eV on average (70% of their mean size), and too low in 16. Against seven measured activation energies of eliminations from silanes, halodisilanes and germanes in the gas, r²SCAN+rVV10 with zero-point terms was off by 0.18 eV on average (8%), and missed our mark on the changes between like reactions (0.28 eV off, or about 100% of their mean size). On those molecules ωB97M-V (7%) and CCSD(T) (5%) met our marks. The highest step of one atom's removal didn't predict the measured activation energies of eight whole etches of Si and SiO₂, and missed our mark. Three of those, all by halogens or their atoms, had a stage for which no path to a stable product was found, and the other five were off by 0.8 eV on average (about 80%). RPBE has no dispersion term, so can put a state that dispersion binds, as it does a large adsorbed molecule, far too high. The methods' agreement is therefore also counted without it. A value “on a cluster” is a hybrid's on the slab, corrected to the named method on a cluster that is cut from it, and so isn't independent of that hybrid's. A relay comes back unchanged, so it can't change this energy. Any differences here only show which forms of the surface and the product each case's search found."}], "members": [{"member": "H₂O", "note": "Its own record lists a doubt. Earlier steps left its group in a pit, and the value includes the relief of any strain there.", "r²SCAN+rVV10": 0.25, "HSE06-D3(BJ)": 0.39, "rev-vdW-DF2": 0.36, "RPBE": -0.22, "ωB97M-V": 0.28}, {"member": "none", "note": "Its own record lists a doubt. Earlier steps left its group in a pit, and the value includes the relief of any strain there.", "r²SCAN+rVV10": 0.25, "CCSD(T) on a cluster": 0.19, "HSE06-D3(BJ)": 0.39, "rev-vdW-DF2": 0.36, "RPBE": -0.22, "ωB97M-V": 0.28}], "agreement": {"margin": 0.03, "all methods but RPBE and CCSD(T) on a cluster": {"on_each_member's_sign": {"agree": 2, "disagree": 0}, "on_each_pair's_order": {"agree": 0, "disagree": 0, "too_close_to_tell": 1}}, "all methods": {"on_each_member's_sign": {"agree": 0, "disagree": 2}, "on_each_pair's_order": {"agree": 0, "disagree": 0, "too_close_to_tell": 1}}, "HSE06-D3(BJ) against r²SCAN+rVV10": {"on_each_member's_sign": {"agree": 2, "disagree": 0}, "on_each_pair's_order": {"agree": 0, "disagree": 0, "too_close_to_tell": 1}, "mean_difference": 0.14, "mean_absolute_difference_as_percent_of_the_mean_size": 56.0, "mean_absolute_difference_in_changes_between_members_as_percent_of_their_mean_size": null}, "rev-vdW-DF2 against r²SCAN+rVV10": {"on_each_member's_sign": {"agree": 2, "disagree": 0}, "on_each_pair's_order": {"agree": 0, "disagree": 0, "too_close_to_tell": 1}, "mean_difference": 0.11, "mean_absolute_difference_as_percent_of_the_mean_size": 44.0, "mean_absolute_difference_in_changes_between_members_as_percent_of_their_mean_size": null}, "ωB97M-V against r²SCAN+rVV10": {"on_each_member's_sign": {"agree": 2, "disagree": 0}, "on_each_pair's_order": {"agree": 0, "disagree": 0, "too_close_to_tell": 1}, "mean_difference": 0.03, "mean_absolute_difference_as_percent_of_the_mean_size": 12.0, "mean_absolute_difference_in_changes_between_members_as_percent_of_their_mean_size": null}, "RPBE against r²SCAN+rVV10": {"on_each_member's_sign": {"agree": 0, "disagree": 2}, "on_each_pair's_order": {"agree": 0, "disagree": 0, "too_close_to_tell": 1}, "mean_difference": -0.47, "mean_absolute_difference_as_percent_of_the_mean_size": 188.0, "mean_absolute_difference_in_changes_between_members_as_percent_of_their_mean_size": null}}}]}